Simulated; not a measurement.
{"formula": "Pd3Tl2S2", "space_group": "R-3m", "property": "surface energy and work function", "of": {"face": "(1 0 -1 1)", "terminations": ["PdTl, with S at 1.05 Å beneath it as cut", "S, with Pd2Tl at 1.34 Å beneath it as cut"]}, "method": {"name": "r²SCAN on a slab", "program": "dft", "known_error": "In our r²SCAN tests, work functions were 0.2 eV too low on average and up to 0.7 (37 faces of 16 crystals), and five elements' mean surface energies within 21% of measurement; compounds' are untested."}, "notes": ["The surface stress is rough: in our test on one face of a metal, it went from 0.8 to 1.9 N/m with the mesh and the thickness.", "The cut breaks 10.2 Pd–Tl (2.91 to 2.94 Å), 6.8 Pd–Pd (2.94 Å), 3.4 Pd–S (2.34 Å) and 3.4 Tl–S (3.11 Å) bonds per nm², for the two new faces together.", "The slab's two sides differ, so its energy and stress are their means, and any pair of numbers is in the order of the terminations.", "The slab is bare and stoichiometric. A learned potential (PET-OMat) chose its cut and starting positions, from which r²SCAN relaxed it, with its middle held. A reconstruction may have been missed, and no other thickness was tried.", "The values leave out spin–orbit coupling."], "structure": {"cell": {"a": 5.887, "c": 14.14}, "sites": [["Pd", "9d", 0.5, 0, 0.5], ["Tl", "3a", 0, 0, 0], ["Tl", "3b", 0, 0, 0.5], ["S", "6c", 0, 0, 0.2802]], "relaxed_in": "r²SCAN", "starting_structure": "a calculated one from the Materials Project", "slab": {"atoms": 21, "thickness_A": 14.4, "surface_cell": {"a": 5.81, "b": 5.81, "gamma": 119.1}}}, "values": {"mean_surface_energy_J_per_m2": 0.81, "work_function_eV": [4.15, 5.37], "mean_tensile_surface_stress_averaged_over_directions_N_per_m": 0.7, "outer_atoms_move_out_from_slab_middle_A": [{"Tl": 0.07, "Pd": -0.18}, {"S": -0.27}]}, "ground_state": {"method": "r²SCAN", "program": "dft", "energy_above_hull_meV_per_atom": 0, "magnetic_order": "none"}, "notes_on_the_results": {"notes": ["Another cut of this face gives 0.76 J/m²."]}, "run_times": {"this_property": ["The learned potential PET-OMat, first guess at the structure, which DFT may not use (7 atoms): 8 s on 4 vCPUs (Intel Xeon).", "The learned potential PET-OMat, screening and relaxations of candidate slabs, 3 runs (at most 112 atoms): from 56 s (1 face) to 5.8 min (12 faces) on 16 vCPUs, summing to 8.0 min.", "r²SCAN relaxation in a fixed cell (21 atoms, 49 k-points, cell with vacuum, 4 steps): 38 s on 4 vCPUs (Intel Xeon 6975P-C).", "r²SCAN relaxation in a fixed cell, 6 runs (cell with vacuum): from 44 s (21 atoms, 49 k-points, 5 steps) to 5.3 min (56 atoms, 28 k-points, 6 steps) on 16 vCPUs, summing to 14 min.", "r²SCAN single point, 4 runs: from 28 s (7 atoms, 1,400 k-points) to 2.1 min (7 atoms, 1,600 k-points) on 4 vCPUs, summing to 4.8 min.", "r²SCAN single point, 2 runs: 4 s (42 atoms, 60 k-points, cell with vacuum) and 4 s (14 atoms, 840 k-points) on one H100 GPU.", "r²SCAN single point, 8 runs: from 51 s (14 atoms, 840 k-points) to 2.7 min (56 atoms, 50 k-points, cell with vacuum) on 16 vCPUs (Intel Xeon), summing to 13 min.", "Together these used 9.9 vCPU-hours and 8 s of an H100.", "These runs were for 7 cuts of its faces together."]}}